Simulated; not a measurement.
{"formula": "CsGeI3", "space_group": "C2/m", "property": "relaxed structure and formation energy", "method": {"name": "r²SCAN+rVV10", "program": "our DFT code"}, "notes": ["The values with spin–orbit coupling rest on a further run, with no atom moved. All the others leave it out. In our tests on six compounds, our DFT code and VASP differed by 0.01 eV per atom on average in the coupling's effect on the formation energy.", "The hull is built from a list of measured and predicted phases of these elements, in the same method. Most of those were relaxed by a learned potential and then loosely by DFT, which in a few left the potential's cell as it was.", "A label such as Ge1 counts that element's sites, in the structure's order.", "The formation energy is relative to bcc Cs, diamond Ge and solid I₂.", "The gap of a halide in r²SCAN+rVV10 is typically 25 to 35% too narrow, by our tests."], "structure": {"cell": {"a": 14.208, "b": 8.207, "c": 7.096, "beta": 90.65}, "sites": [["Cs", "4i", 0.3334, 0, 0.25], ["Ge", "2a", 0, 0, 0], ["Ge", "2c", 0, 0, 0.5], ["I", "4i", 0.1692, 0, 0.7539], ["I", "8j", 0.0846, 0.2537, 0.2519]], "relaxed_in": "r²SCAN+rVV10", "before_relaxation": {"source": "a calculated one from the Alexandria database", "space_group": "C2/m", "cell": {"a": 14.609, "b": 8.425, "c": 7.375, "beta": 95.05}, "sites": [["Cs", "4i", 0.3339, 0, 0.2548], ["Ge", "2a", 0, 0, 0], ["Ge", "2c", 0, 0, 0.5], ["I", "4i", 0.1651, 0, 0.7792], ["I", "8j", 0.0827, 0.247, 0.2647]]}}, "values": {"formation_energy_eV_per_atom": -0.928, "energy_above_hull_meV_per_atom": 0, "cohesive_energy_eV_per_atom": 2.77, "band_gap_eV": 1.9, "gap_is_direct": false, "least_direct_gap_eV": 2.53, "density_g_per_cm3": 4.71, "volume_Å3_per_atom": 41.37, "magnetic_order": "none", "formation_energy_with_spin_orbit_eV_per_atom": -0.914, "band_gap_with_spin_orbit_eV": 1.84, "least_direct_gap_with_spin_orbit_eV": 2.43, "dimensions_of_bonding": 3, "is_polar": false, "nearest_neighbours_Å": {"Ge–I": 2.99, "Cs–I": 4.1}, "neighbours": {"Cs": "12 I at 4.10 to 4.29 Å [CsI₁₂ anticuboctahedron]", "Ge1": "6 I at 2.99 Å [GeI₆ octahedron]", "Ge2": "6 I at 2.99 Å [GeI₆ octahedron]", "I1": "2 Ge at 2.99 Å (73° apart) and 4 Cs (2 at 4.10, 1 at 4.20 and 1 at 4.29 Å)", "I2": "2 Ge at 2.99 Å (73° apart) and 4 Cs (2 at 4.10, 1 at 4.22 and 1 at 4.27 Å)"}, "shortest_distances_of_other_pairs_Å": {"Ge–Ge": 3.55}, "lowest_mixture_of_other_formulas": [{"formula": "Cs4Ge3I10", "space_group": "I4/mmm", "share_of_atoms": 0.85, "formation_energy_eV_per_atom": -1.026, "structure_is_from": "Alexandria"}, {"formula": "GeI2", "space_group": "R-3m", "share_of_atoms": 0.15, "formation_energy_eV_per_atom": -0.307, "structure_is_from": "the Materials Project"}], "energy_above_that_mixture_meV_per_atom": -9}, "measured": ["Measured on CsGeI3 (R3m): band gap 1.51 eV (20 K, band-edge photoluminescence peak).", "Measured on CsGeI3 (R3m): band gap 1.6 eV.", "Measured on CsGeI3 (phase not stated): band gap 1.63 eV (direct).", "Measured on CsGeI3 (R3m): band gap 1.53 eV.", "Measured on CsGeI3 (R3m): volume 42.79 Å³/atom (293 K, diffraction)."], "notes_on_the_results": {"notes": ["DFT reaches this structure both by itself and after a learned potential has taken the relaxation's first steps. No distortion of lower symmetry was looked for, except any that an order of spins or orbitals brings, so the crystal may be unstable against one.", "Through its 6 I, each Ge shares faces with 2 Ge. That count leaves out Cs.", "Another structure of this formula, one from the Materials Project in space group R3m, lies 5 meV per atom below the crystal, which counts as a tie, and its volume is about 2% larger.", "No moments survive from a start with parallel spins.", "The band gap is indirect, from a point near k = (1, 0.3, 0) to Γ. The least direct gap lies at a point near k = (1, 0.23, 0). Here k is in the reciprocal axes of the conventional cell."], "on_the_method": {"known_error": "On compounds with a large volume per atom in our tests, it missed measured formation enthalpies by 0.06 eV per atom and volumes by 1.7% on average. Its competing phases and elements may have used any of our builds. Put on one zero, their energies agreed within 0.13 meV per atom in nine of ten, but about one magnetic run in fifty ended in another state."}}, "run_times": {"relaxation_and_ground_state": ["The learned potential PET-MAD, first guess at the structure, which DFT may not use (10 atoms): 12 s on 4 vCPUs (Intel Xeon).", "Our DFT code, r²SCAN+rVV10 single point, 3 runs (10 atoms): from 14 s (18 k-points) to 37 s (24 k-points, spin-polarised) on 4 vCPUs (Intel Xeon), summing to 75 s.", "Our DFT code, r²SCAN+rVV10 relaxation, 6 runs (10 atoms): from 9 s (18 k-points, 4 steps) to 58 s (24 k-points, 8 steps) on 16 vCPUs (Intel Xeon), summing to 2.4 min.", "Our DFT code, r²SCAN+rVV10 single point with band energies (10 atoms, 30 k-points, bands at 65 k-points): 12 s on 16 vCPUs (Intel Xeon).", "Our DFT code, r²SCAN+rVV10 single point with band energies, 3 runs (10 atoms, 30 k-points): from 19 s (bands at 13 k-points) to 39 s (bands at 23 k-points) on 4 vCPUs (Intel Xeon), summing to 82 s.", "Our DFT code, r²SCAN+rVV10+SOC single point with band energies (10 atoms, 18 k-points, bands at 11 k-points): 19 s on 16 vCPUs (Intel Xeon).", "Together these used 58 vCPU-minutes."]}}